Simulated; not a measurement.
{"series": "Capture at the levels of C_Ge–C_Ge in germanium", "what_changes": "the charge", "about": "These values are gathered from the members' own records, and the series may have further members that aren't given here. A pair of members is compared in the methods that have both. The methods disagree on it if two put it in opposite orders, each by more than any stated margin, and it's otherwise too close to tell if one is within that margin. Signs are counted likewise. A percentage is null where the mean size is within the margin. Agreement between methods doesn't show that they're right.", "quantities": [{"quantity": "the level above the valence band, in eV", "methods_and_checks": ["DFT, in supercells of 120 to 224 sites, with the screened hybrid HSE06, r²SCAN with 1/ε∞ of exact exchange (DD-r²SCAN), the middle-range hybrid HISS and plain r²SCAN. Each has its own band edges and its own curves, along the line between the two charges' minima. A small v is a vacancy. HSE06's levels passed their lab check, missing 55 measured ones, mostly in Si, Ge and GaN, by 0.13 eV on average (10% of the gap), while HISS's and r²SCAN's failed it. HSE06's differences within a host missed by 0.14 eV, nearly their own mean size, its only three in oxides were about 0.4 eV too shallow, and no gate oxide or silicon nitride was checked."], "members": [{"member": "(0/-1)", "note": "Its own record has further notes.", "HSE06": 0.59, "DD-r²SCAN": 0.36, "r²SCAN": 0.29}, {"member": "(-1/-2)", "note": "Its own record has further notes. It's outside the gap in r²SCAN.", "HSE06": 0.64, "DD-r²SCAN": 0.63, "HISS": 0.89, "r²SCAN": 0.47}]}, {"quantity": "the mean of the two charges' relaxation energies, in eV", "methods_and_checks": ["DFT, in supercells of 120 to 224 sites, with the screened hybrid HSE06, r²SCAN with 1/ε∞ of exact exchange (DD-r²SCAN), the middle-range hybrid HISS and plain r²SCAN. Each has its own band edges and its own curves, along the line between the two charges' minima. A small v is a vacancy. These missed their lab check: 20 in HSE06, mostly in GaN, were too large by 0.17 eV on average (53% of their mean), as an offset and not a factor, though changes within a host were good to 28%."], "members": [{"member": "(0/-1)", "note": "Its own record has further notes. HSE06's, DD-r²SCAN's, HISS's and r²SCAN's rest on an extended curve."}, {"member": "(-1/-2)", "note": "Its own record has further notes."}]}, {"quantity": "the classical barrier to capturing an electron, in eV, where the level is in the gap and the curves give one under 2.5", "methods_and_checks": ["DFT, in supercells of 120 to 224 sites, with the screened hybrid HSE06, r²SCAN with 1/ε∞ of exact exchange (DD-r²SCAN), the middle-range hybrid HISS and plain r²SCAN. Each has its own band edges and its own curves, along the line between the two charges' minima. A small v is a vacancy. These missed their lab check: half of 16 in HSE06 were 0.12 to 2.3 eV where the measured activation energy is under 0.09, so a high one doesn't show that the real capture is slow."], "members": [{"member": "(0/-1)", "note": "Its own record has further notes. HSE06's, DD-r²SCAN's, HISS's and r²SCAN's rest on an extended curve."}, {"member": "(-1/-2)", "note": "Its own record has further notes.", "HSE06": 0.0, "DD-r²SCAN": 0.0, "HISS": 0.0}]}, {"quantity": "the classical barrier to capturing a hole, in eV, where the level is in the gap and the curves give one under 2.5", "methods_and_checks": ["DFT, in supercells of 120 to 224 sites, with the screened hybrid HSE06, r²SCAN with 1/ε∞ of exact exchange (DD-r²SCAN), the middle-range hybrid HISS and plain r²SCAN. Each has its own band edges and its own curves, along the line between the two charges' minima. A small v is a vacancy. These missed their lab check: half of 16 in HSE06 were 0.12 to 2.3 eV where the measured activation energy is under 0.09, so a high one doesn't show that the real capture is slow."], "members": [{"member": "(0/-1)", "note": "Its own record has further notes."}, {"member": "(-1/-2)", "note": "Its own record has further notes. HSE06's, DD-r²SCAN's and HISS's rest on an extended curve."}]}]}